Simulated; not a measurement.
{"formula": "RbZn2(HPO4)(PO4)", "space_group": "P-1", "property": "point defect", "of": {"defect": "O vacancy", "site": ["O", "2i", 0.1475, 0.6116, 0.8823]}, "method": {"name": "HSE06 supercell at one k-point, with the atoms held where r²SCAN left them after a search in PBEsol, and corrected for its size", "program": "VASP 6.6.1, with our DFT code for the band gap and the permittivities, and pydefect 0.10.1 for the correction", "known_error": "Seven anion vacancies' levels were 0.5 eV from measured ones on average."}, "notes": ["Only the nearest neighbours are listed, so longer bonds may be left out.", "The remaining notes are on the crystal's structure and ground state.", "The gap in r²SCAN is typically 20 to 30% too narrow, by our tests."], "caution": "Some of these results are doubtful; see the notes after them.", "structure": {"cell": {"a": 5.237, "b": 8.87, "c": 9.76, "alpha": 75.36, "beta": 77.3, "gamma": 73.74}, "sites": [["Rb", "2i", 0.2079, 0.2064, 0.3213], ["Zn", "2i", 0.1144, 0.1166, 0.7734], ["Zn", "2i", 0.3094, 0.3887, 0.8883], ["H", "2i", 0.44, 0.5797, 0.5963], ["P", "2i", 0.17, 0.7443, 0.9506], ["P", "2i", 0.3876, 0.7471, 0.3862], ["O", "2i", 0.0282, 0.2686, 0.9021], ["O", "2i", 0.0706, 0.9046, 0.8528], ["O", "2i", 0.0849, 0.7971, 0.3863], ["O", "2i", 0.1475, 0.6116, 0.8823], ["O", "2i", 0.4285, 0.6951, 0.5493], ["O", "2i", 0.4557, 0.7265, 0.9757], ["O", "2i", 0.4732, 0.3983, 0.6844], ["O", "2i", 0.4834, 0.1119, 0.6801]], "relaxed_in": "r²SCAN", "starting_structure": "a measured one from the Crystallography Open Database"}, "values": {"host_band_gap_eV": 5.96, "stable_charges": [2, 0], "further_charges_may_be_stable": true, "transition_levels": [{"charges": "+2/0", "above_valence_band_eV": 2.44, "below_conduction_band_eV": 3.52}]}, "ground_state": {"method": "r²SCAN", "program": "our DFT code", "energy_above_hull_meV_per_atom": 0, "magnetic_order": "none"}, "notes_on_the_results": {"notes": ["From another starting structure this defect rearranged the whole cell, so a lower form exists, its energies are upper limits, and its levels may be wrong.", "Charges from +2 to 0 were calculated, in a supercell of 84 atoms whose images lie 11.4 Å apart. There, at one mean-value k-point, away from Γ, VASP relaxed eight defect structures with PBEsol, and then, with r²SCAN, the best at each charge that the defect held. A relaxation stops, often at its first step in the second functional, once it is predicted to gain under 4 meV more in the first or 8 meV in the second, and that gain is counted. One that runs out of steps may have up to 50 meV left. The size correction (after Kumagai and Oba) uses a static permittivity of 5.0 to 5.9 by axis. Of two sites it is on the one that is lowest at a charge of +2, by 1.56 eV in PBEsol. Its other charges were started only there, and on another site its levels may differ. Of the eight sites that O has, only three were calculated.", "VASP then ran HSE06 on three of the defect's structures and on the perfect cell, with the atoms held. Those are the states that were stable in r²SCAN or might become so, and the hybrid hasn't tested any other charge. The valence-band top is the perfect cell's highest level, moved by r²SCAN's step from its k-point to the true top, and the gap of 6.0 eV is HSE06's by our DFT code.", "As the Fermi level rises through the gap, the defect's charge goes from +2 to 0. (+2/0) lies 2.44 eV above the valence-band top and 3.52 eV below the conduction-band bottom. It takes more than one electron at once (negative U), and there the charge +1 lies 0.70 eV higher. No negative state was found to be stable in the gap.", "Counting from the valence-band top, the study from r²SCAN's energies, in the same gap, has (+2/0) at 2.34 eV.", "At a charge of +2, one P atom nearby moves 1.4 Å away from the site, and then has 4 O at 1.50 to 1.69 Å. At a charge of 0, its nearest P (at first 1.53 Å away) moves about 0.25 Å inwards.", "At a charge of 0 at least one starting structure didn't settle, or rearranged the whole cell, and is left out. It didn't settle on every site, so a lower one may have been missed. No run was made at a negative charge, since the search stops where PBEsol shows no level of the defect's own for more electrons, so such a state isn't ruled out.", "HSE06 often makes so wide a gap too narrow, by a few tenths of an eV or, in the widest, by over 2 eV, so levels may lie further from one edge or both than is given, and one just inside the true gap may be missed."]}, "run_times": {"this_property": ["Our DFT code, r²SCAN single point (28 atoms, 24 k-points): 17 s on 4 vCPUs (AMD EPYC).", "Our DFT code, HSE06 single point with band energies (28 atoms, 18 k-points, bands at 1 k-point): 3.2 min on 16 vCPUs (AMD EPYC).", "Our DFT code, r²SCAN single point with band energies (28 atoms, 56 k-points, bands at 4 k-points): 9 s on 16 vCPUs (AMD EPYC).", "Our DFT code, r²SCAN DFPT Γ-point phonons, permittivity and Born charges with their ground state (28 atoms, 24 k-points, further k-points of its own for the field's response): 86 s on 16 vCPUs (AMD EPYC).", "pydefect, finite-size charge corrections, 10 runs: 2 to 3 s each on 4 vCPUs (AMD EPYC), summing to 23 s.", "Its runs, timed or not, include those on the perfect crystal, and the semilocal search for the defect's structures."]}}